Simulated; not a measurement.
{"series": "on hydroxylated α-Al₂O₃(0001), with 15.3 bridging OH per nm²: SiMeL₃ binds at O–H and loses L as HL", "what_changes": "the ligand L", "about": "These values are gathered from the members' own records, and the series may have further members that aren't given here. A pair of members is compared in the methods that have both. The methods disagree on it if two put it in opposite orders, each by more than any stated margin, and it's otherwise too close to tell if one is within that margin. Signs are counted likewise. A percentage is null where the mean size is within the margin. Agreement between methods doesn't show that they're right.", "quantities": [{"quantity": "the barrier from the lowest earlier minimum on the surface to the saddle, in eV", "methods_and_checks": ["Plane-wave PAW DFT on slabs in VASP 6.6.1, with no zero-point terms. A learned potential proposed the structures, r²SCAN+rVV10 converged them, and any other method is a single point on those. This sort of step missed our check against measurements. Against 4 measured apparent activation energies, of silanes with silica's OH and of water with Al–CH₃, with zero-point terms added, r²SCAN+rVV10 was off by 0.27 eV on average (31% of their mean size), and too low in 2. On the same structures the error was 0.26 eV (30%) in HSE06-D3(BJ), 0.28 eV (33%) in rev-vdW-DF2, 0.48 eV (56%) in RPBE. Of 5 differences over 0.3 eV between those cases, r²SCAN+rVV10 had the right sign in 3, and was off by 0.45 eV (55%) on average. One reference was measured in supercritical CO₂, and one is our slope through two measured rates. No barrier of a metal precursor, or on a nitride, was checked. As a rough test of energies, one molecule's ligand exchanges in r²SCAN+rVV10 released this share of a whole cycle's measured heat, which includes the film's condensation: 72% for Al₂O₃. These checks, and any counts of repeated searches, are from calculations in our DFT code, another code. On our DFT code's structures for 81 cases, VASP's barriers and energies differed from that code's by a mean 0.016 eV in r²SCAN+rVV10 (1.4% of their mean size), by 0.009 eV or less in HSE06-D3(BJ) and RPBE (under 1%), and by 0.031 eV in rev-vdW-DF2 (3%). In the 38 quickest of 64 cases that were repeated whole, r²SCAN+rVV10's values differed by a median 0.013 eV (1%). But three of those searches ended with another path or site, and had values up to fourfold, or 1.5 eV, apart. RPBE has no dispersion term, so can put a state that dispersion binds, as it does a large adsorbed molecule, far too high. The methods' agreement is therefore also counted without it."], "members": [{"member": "Cl", "r²SCAN+rVV10": 1.05, "HSE06-D3(BJ)": 1.0, "rev-vdW-DF2": 1.0, "RPBE": 1.5}, {"member": "H", "note": "Its own record lists a doubt.", "r²SCAN+rVV10": 1.3, "HSE06-D3(BJ)": 1.29, "rev-vdW-DF2": 1.25, "RPBE": 1.67}, {"member": "NMe₂", "r²SCAN+rVV10": 2.11, "HSE06-D3(BJ)": 2.18, "rev-vdW-DF2": 2.03, "RPBE": 3.19}, {"member": "OMe", "note": "Its own record lists a doubt. Its saddle is very loose, or another motion's.", "r²SCAN+rVV10": 0.9, "HSE06-D3(BJ)": 0.94, "rev-vdW-DF2": 0.86, "RPBE": 1.59}], "agreement": {"margin": 0.03, "all methods but RPBE": {"on_each_member's_sign": {"agree": 4, "disagree": 0}, "on_each_pair's_order": {"agree": 6, "disagree": 0}}, "all methods": {"on_each_member's_sign": {"agree": 4, "disagree": 0}, "on_each_pair's_order": {"agree": 5, "disagree": 1}}, "HSE06-D3(BJ) against r²SCAN+rVV10": {"on_each_member's_sign": {"agree": 4, "disagree": 0}, "on_each_pair's_order": {"agree": 6, "disagree": 0}, "mean_difference": 0.0125, "mean_absolute_difference_as_percent_of_the_mean_size": 3.2, "mean_absolute_difference_in_changes_between_members_as_percent_of_their_mean_size": 10.6}, "rev-vdW-DF2 against r²SCAN+rVV10": {"on_each_member's_sign": {"agree": 4, "disagree": 0}, "on_each_pair's_order": {"agree": 6, "disagree": 0}, "mean_difference": -0.055, "mean_absolute_difference_as_percent_of_the_mean_size": 4.1, "mean_absolute_difference_in_changes_between_members_as_percent_of_their_mean_size": 3.1}, "RPBE against r²SCAN+rVV10": {"on_each_member's_sign": {"agree": 4, "disagree": 0}, "on_each_pair's_order": {"agree": 5, "disagree": 1}, "mean_difference": 0.647, "mean_absolute_difference_as_percent_of_the_mean_size": 48.3, "mean_absolute_difference_in_changes_between_members_as_percent_of_their_mean_size": 61.1}}}, {"quantity": "the largest rise on the whole way from the reactants to the products, any desorption included, in eV", "methods_and_checks": ["Plane-wave PAW DFT on slabs in VASP 6.6.1, with no zero-point terms. A learned potential proposed the structures, r²SCAN+rVV10 converged them, and any other method is a single point on those. This sort of step missed our check against measurements. Against 4 measured apparent activation energies, of silanes with silica's OH and of water with Al–CH₃, with zero-point terms added, r²SCAN+rVV10 was off by 0.27 eV on average (31% of their mean size), and too low in 2. On the same structures the error was 0.26 eV (30%) in HSE06-D3(BJ), 0.28 eV (33%) in rev-vdW-DF2, 0.48 eV (56%) in RPBE. Of 5 differences over 0.3 eV between those cases, r²SCAN+rVV10 had the right sign in 3, and was off by 0.45 eV (55%) on average. One reference was measured in supercritical CO₂, and one is our slope through two measured rates. No barrier of a metal precursor, or on a nitride, was checked. As a rough test of energies, one molecule's ligand exchanges in r²SCAN+rVV10 released this share of a whole cycle's measured heat, which includes the film's condensation: 72% for Al₂O₃. These checks, and any counts of repeated searches, are from calculations in our DFT code, another code. On our DFT code's structures for 81 cases, VASP's barriers and energies differed from that code's by a mean 0.016 eV in r²SCAN+rVV10 (1.4% of their mean size), by 0.009 eV or less in HSE06-D3(BJ) and RPBE (under 1%), and by 0.031 eV in rev-vdW-DF2 (3%). In the 38 quickest of 64 cases that were repeated whole, r²SCAN+rVV10's values differed by a median 0.013 eV (1%). But three of those searches ended with another path or site, and had values up to fourfold, or 1.5 eV, apart. RPBE has no dispersion term, so can put a state that dispersion binds, as it does a large adsorbed molecule, far too high. The methods' agreement is therefore also counted without it."], "members": [{"member": "Cl", "r²SCAN+rVV10": 1.05, "HSE06-D3(BJ)": 1.0, "rev-vdW-DF2": 1.0, "RPBE": 1.67}, {"member": "H", "note": "Its own record lists a doubt.", "r²SCAN+rVV10": 1.3, "HSE06-D3(BJ)": 1.29, "rev-vdW-DF2": 1.25, "RPBE": 1.84}, {"member": "NMe₂", "r²SCAN+rVV10": 2.11, "HSE06-D3(BJ)": 2.18, "rev-vdW-DF2": 2.03, "RPBE": 3.6}, {"member": "OMe", "note": "Its own record lists a doubt. Its saddle is very loose, or another motion's.", "r²SCAN+rVV10": 0.9, "HSE06-D3(BJ)": 0.94, "rev-vdW-DF2": 0.86, "RPBE": 1.74}], "agreement": {"margin": 0.03, "all methods but RPBE": {"on_each_member's_sign": {"agree": 4, "disagree": 0}, "on_each_pair's_order": {"agree": 6, "disagree": 0}}, "all methods": {"on_each_member's_sign": {"agree": 4, "disagree": 0}, "on_each_pair's_order": {"agree": 5, "disagree": 1}}, "HSE06-D3(BJ) against r²SCAN+rVV10": {"on_each_member's_sign": {"agree": 4, "disagree": 0}, "on_each_pair's_order": {"agree": 6, "disagree": 0}, "mean_difference": 0.0125, "mean_absolute_difference_as_percent_of_the_mean_size": 3.2, "mean_absolute_difference_in_changes_between_members_as_percent_of_their_mean_size": 10.6}, "rev-vdW-DF2 against r²SCAN+rVV10": {"on_each_member's_sign": {"agree": 4, "disagree": 0}, "on_each_pair's_order": {"agree": 6, "disagree": 0}, "mean_difference": -0.055, "mean_absolute_difference_as_percent_of_the_mean_size": 4.1, "mean_absolute_difference_in_changes_between_members_as_percent_of_their_mean_size": 3.1}, "RPBE against r²SCAN+rVV10": {"on_each_member's_sign": {"agree": 4, "disagree": 0}, "on_each_pair's_order": {"agree": 5, "disagree": 1}, "mean_difference": 0.873, "mean_absolute_difference_as_percent_of_the_mean_size": 65.1, "mean_absolute_difference_in_changes_between_members_as_percent_of_their_mean_size": 79.1}}}, {"quantity": "the saddle's energy from the gas, in eV"}, {"quantity": "the adsorption energy, in eV", "methods_and_checks": ["Plane-wave PAW DFT on slabs in VASP 6.6.1, with no zero-point terms. A learned potential proposed the structures, r²SCAN+rVV10 converged them, and any other method is a single point on those. This sort of step missed our check against measurements. Against 4 measured apparent activation energies, of silanes with silica's OH and of water with Al–CH₃, with zero-point terms added, r²SCAN+rVV10 was off by 0.27 eV on average (31% of their mean size), and too low in 2. On the same structures the error was 0.26 eV (30%) in HSE06-D3(BJ), 0.28 eV (33%) in rev-vdW-DF2, 0.48 eV (56%) in RPBE. Of 5 differences over 0.3 eV between those cases, r²SCAN+rVV10 had the right sign in 3, and was off by 0.45 eV (55%) on average. One reference was measured in supercritical CO₂, and one is our slope through two measured rates. No barrier of a metal precursor, or on a nitride, was checked. As a rough test of energies, one molecule's ligand exchanges in r²SCAN+rVV10 released this share of a whole cycle's measured heat, which includes the film's condensation: 72% for Al₂O₃. These checks, and any counts of repeated searches, are from calculations in our DFT code, another code. On our DFT code's structures for 81 cases, VASP's barriers and energies differed from that code's by a mean 0.016 eV in r²SCAN+rVV10 (1.4% of their mean size), by 0.009 eV or less in HSE06-D3(BJ) and RPBE (under 1%), and by 0.031 eV in rev-vdW-DF2 (3%). In the 38 quickest of 64 cases that were repeated whole, r²SCAN+rVV10's values differed by a median 0.013 eV (1%). But three of those searches ended with another path or site, and had values up to fourfold, or 1.5 eV, apart. RPBE has no dispersion term, so can put a state that dispersion binds, as it does a large adsorbed molecule, far too high. The methods' agreement is therefore also counted without it."], "members": [{"member": "Cl", "r²SCAN+rVV10": -0.52, "HSE06-D3(BJ)": -0.63, "rev-vdW-DF2": -0.48, "RPBE": 0.18}, {"member": "H", "note": "Its own record lists a doubt.", "r²SCAN+rVV10": -0.38, "HSE06-D3(BJ)": -0.45, "rev-vdW-DF2": -0.35, "RPBE": 0.16}, {"member": "NMe₂", "r²SCAN+rVV10": -0.84, "HSE06-D3(BJ)": -0.9, "rev-vdW-DF2": -0.73, "RPBE": 0.41}, {"member": "OMe", "note": "Its own record lists a doubt.", "r²SCAN+rVV10": -0.87, "HSE06-D3(BJ)": -0.94, "rev-vdW-DF2": -0.82, "RPBE": 0.15}], "agreement": {"margin": 0.03, "all methods but RPBE": {"on_each_member's_sign": {"agree": 4, "disagree": 0}, "on_each_pair's_order": {"agree": 5, "disagree": 0, "too_close_to_tell": 1}}, "all methods": {"on_each_member's_sign": {"agree": 0, "disagree": 4}, "on_each_pair's_order": {"agree": 0, "disagree": 2, "too_close_to_tell": 4}}, "HSE06-D3(BJ) against r²SCAN+rVV10": {"on_each_member's_sign": {"agree": 4, "disagree": 0}, "on_each_pair's_order": {"agree": 5, "disagree": 0, "too_close_to_tell": 1}, "mean_difference": -0.0775, "mean_absolute_difference_as_percent_of_the_mean_size": 11.9, "mean_absolute_difference_in_changes_between_members_as_percent_of_their_mean_size": 8.4}, "rev-vdW-DF2 against r²SCAN+rVV10": {"on_each_member's_sign": {"agree": 4, "disagree": 0}, "on_each_pair's_order": {"agree": 5, "disagree": 0, "too_close_to_tell": 1}, "mean_difference": 0.0575, "mean_absolute_difference_as_percent_of_the_mean_size": 8.8, "mean_absolute_difference_in_changes_between_members_as_percent_of_their_mean_size": 14.0}, "RPBE against r²SCAN+rVV10": {"on_each_member's_sign": {"agree": 0, "disagree": 4}, "on_each_pair's_order": {"agree": 0, "disagree": 2, "too_close_to_tell": 4}, "mean_difference": 0.877, "mean_absolute_difference_as_percent_of_the_mean_size": 134.5, "mean_absolute_difference_in_changes_between_members_as_percent_of_their_mean_size": 136.9}}}, {"quantity": "the reaction energy, in eV", "methods_and_checks": ["Plane-wave PAW DFT on slabs in VASP 6.6.1, with no zero-point terms. A learned potential proposed the structures, r²SCAN+rVV10 converged them, and any other method is a single point on those. This sort of step missed our check against measurements. Against 4 measured apparent activation energies, of silanes with silica's OH and of water with Al–CH₃, with zero-point terms added, r²SCAN+rVV10 was off by 0.27 eV on average (31% of their mean size), and too low in 2. On the same structures the error was 0.26 eV (30%) in HSE06-D3(BJ), 0.28 eV (33%) in rev-vdW-DF2, 0.48 eV (56%) in RPBE. Of 5 differences over 0.3 eV between those cases, r²SCAN+rVV10 had the right sign in 3, and was off by 0.45 eV (55%) on average. One reference was measured in supercritical CO₂, and one is our slope through two measured rates. No barrier of a metal precursor, or on a nitride, was checked. As a rough test of energies, one molecule's ligand exchanges in r²SCAN+rVV10 released this share of a whole cycle's measured heat, which includes the film's condensation: 72% for Al₂O₃. These checks, and any counts of repeated searches, are from calculations in our DFT code, another code. On our DFT code's structures for 81 cases, VASP's barriers and energies differed from that code's by a mean 0.016 eV in r²SCAN+rVV10 (1.4% of their mean size), by 0.009 eV or less in HSE06-D3(BJ) and RPBE (under 1%), and by 0.031 eV in rev-vdW-DF2 (3%). In the 38 quickest of 64 cases that were repeated whole, r²SCAN+rVV10's values differed by a median 0.013 eV (1%). But three of those searches ended with another path or site, and had values up to fourfold, or 1.5 eV, apart. RPBE has no dispersion term, so can put a state that dispersion binds, as it does a large adsorbed molecule, far too high. The methods' agreement is therefore also counted without it."], "members": [{"member": "Cl", "r²SCAN+rVV10": -0.41, "HSE06-D3(BJ)": -0.55, "rev-vdW-DF2": -0.37, "RPBE": 0.56}, {"member": "H", "note": "Its own record lists a doubt.", "r²SCAN+rVV10": -1.08, "HSE06-D3(BJ)": -1.07, "rev-vdW-DF2": -1.02, "RPBE": -0.28}, {"member": "NMe₂", "r²SCAN+rVV10": -0.89, "HSE06-D3(BJ)": -0.99, "rev-vdW-DF2": -0.8, "RPBE": 0.5}, {"member": "OMe", "note": "Its own record lists a doubt.", "r²SCAN+rVV10": -0.54, "HSE06-D3(BJ)": -0.67, "rev-vdW-DF2": -0.5, "RPBE": 0.48}], "agreement": {"margin": 0.03, "all methods but RPBE": {"on_each_member's_sign": {"agree": 4, "disagree": 0}, "on_each_pair's_order": {"agree": 6, "disagree": 0}}, "all methods": {"on_each_member's_sign": {"agree": 1, "disagree": 3}, "on_each_pair's_order": {"agree": 5, "disagree": 0, "too_close_to_tell": 1}}, "HSE06-D3(BJ) against r²SCAN+rVV10": {"on_each_member's_sign": {"agree": 4, "disagree": 0}, "on_each_pair's_order": {"agree": 6, "disagree": 0}, "mean_difference": -0.09, "mean_absolute_difference_as_percent_of_the_mean_size": 13.0, "mean_absolute_difference_in_changes_between_members_as_percent_of_their_mean_size": 20.3}, "rev-vdW-DF2 against r²SCAN+rVV10": {"on_each_member's_sign": {"agree": 4, "disagree": 0}, "on_each_pair's_order": {"agree": 6, "disagree": 0}, "mean_difference": 0.0575, "mean_absolute_difference_as_percent_of_the_mean_size": 7.9, "mean_absolute_difference_in_changes_between_members_as_percent_of_their_mean_size": 7.2}, "RPBE against r²SCAN+rVV10": {"on_each_member's_sign": {"agree": 1, "disagree": 3}, "on_each_pair's_order": {"agree": 5, "disagree": 0, "too_close_to_tell": 1}, "mean_difference": 1.04, "mean_absolute_difference_as_percent_of_the_mean_size": 143.2, "mean_absolute_difference_in_changes_between_members_as_percent_of_their_mean_size": 77.1}}}]}